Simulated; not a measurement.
{"formula": "NiC4N6", "space_group": "P4_2/mnm", "property": "electric field gradients and quadrupole couplings", "method": {"name": "r²SCAN", "program": "our DFT code", "known_error": "In our tests on 74 crystals, none a known magnet or with a U, 83 quadrupole couplings lay typically 10% from the measured ones, but small ones can be far off, and in four salts with nearly degenerate d orbitals Fe's Mössbauer splittings were mostly 1.6 to 3 times too large."}, "notes": ["The gradients are for atoms at rest. Vzz is the tensor's principal value of largest size. A coupling is the size of eQVzz/h, for the isotope's tabulated quadrupole moment Q (Stone, IAEA, INDC(NDS)-0833, 2021). A site's number counts its element's sites in the structure's order.", "The gradient at Ni is less sure than the known error says. In our repeats of gradients over 0.3 × 10²¹ V/m² that passed our other checks, our DFT code's and VASP's sizes differed by over a quarter at 17 of 48 sites of Ni and 12 of 44 of Ir, against 4% of all others.", "The gradients are those of the magnetic state, whose order, uneven filling of the orbitals or slight distortion can give a site a gradient or an asymmetry that the structure's symmetry forbids. Where it makes a site's atoms differ, the largest is given. An NQR line leaves out the hyperfine field of that order, which would split it.", "The remaining notes are on the crystal's structure and ground state.", "r²SCAN can choose the wrong magnetic order, or give one to a crystal that really has none."], "caution": "Some of these results are doubtful; see the notes after them.", "values": {"sites": {"Ni": {"Vzz_1e21_V_per_m2": 4.22, "asymmetry": 0.06, "isotope": "61Ni", "quadrupole_coupling_size_MHz": 16.5, "highest_NQR_line_MHz": 8.27}, "C": {"Vzz_1e21_V_per_m2": -2.41, "asymmetry": 0.08}, "N1": {"Vzz_1e21_V_per_m2": 8.05, "asymmetry": 0.81, "Vzz_axis": "along c", "isotope": "14N", "quadrupole_coupling_size_MHz": 3.98, "highest_NQR_line_MHz": 3.79}, "N2": {"Vzz_1e21_V_per_m2": 3.15, "asymmetry": 0.7, "Vzz_axis": "at 89° to its shortest bond (to C)", "isotope": "14N", "quadrupole_coupling_size_MHz": 1.56, "highest_NQR_line_MHz": 1.44}}}, "structure": {"cell": {"a": 6.659, "c": 7.284}, "sites": [["Ni", "2a", 0, 0, 0], ["C", "8j", 0.2986, 0.2986, 0.1547], ["N", "4f", 0.229, 0.229, 0], ["N", "8j", 0.3523, 0.3523, 0.2982]], "relaxed_in": "r²SCAN", "starting_structure": "a calculated one from the Materials Cloud three-dimensional crystals database, as copied in the data set Massive Atomic Diversity"}, "ground_state": {"method": "r²SCAN", "program": "our DFT code", "energy_above_hull_meV_per_atom": 323, "magnetic_order": "ferromagnetic"}, "notes_on_the_results": {"notes": ["By Löwdin's projections, N1's p orbital along the axis of Vzz holds 1.12 electrons, and the two across it 1.50 each on average; N2's p orbital along the axis of Vzz holds 1.19 electrons, and the two across it 1.37 each on average. These counts move charge from anions to cations, so they compare only between sites with like neighbours, and to about 0.03 electron. In our tests such counts followed large changes of a gradient, but not always those of about 10%.", "Where the asymmetry is near 1, Vzz's sign and axis say little.", "The remaining notes are on the crystal's structure and ground state.", "Without a U, the gap in r²SCAN of a compound with moments on an open d shell can be several times too narrow."]}, "run_times": {"this_property": ["Our DFT code, r²SCAN single point with electric field gradients (22 atoms, 128 k-points, spin-polarised): 30 s on 16 vCPUs (AMD EPYC).", "Our DFT code, r²SCAN single point (22 atoms, 128 k-points, spin-polarised): 24 s on 16 vCPUs (AMD EPYC).", "Together these used 14 vCPU-minutes."]}}